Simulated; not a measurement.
{"title": "A matched pair for the selective deposition of Ru: Ru(tmm)(CO)₃, with pyridine as the inhibitor, on oxidised Ru and on SiO₂", "precursor": "Ru(tmm)(CO)₃ [tricarbonyl(trimethylenemethane)ruthenium]", "inhibitor": "pyridine", "series": ["Selective deposition: Ru(tmm)(CO)₃ [tricarbonyl(trimethylenemethane)ruthenium], after pyridine, on two surfaces. The first is each member in turn, and the second is amorphous SiO₂ with 4.1 OH per nm²", "Selective deposition: Ru(tmm)(CO)₃ [tricarbonyl(trimethylenemethane)ruthenium], after each inhibitor, on two surfaces. The first is a disordered RuO₂ layer on Ru(0001), with 3.8 OH per nm² (a model of ruthenium's native oxide), and the second is amorphous SiO₂ with 4.1 OH per nm²"], "method": "Plane-wave PAW DFT, on periodic slabs. Learned potentials quenched any glass and proposed the poses and paths, and r²SCAN+rVV10 refined the lowest, so it gives the structures, bond lengths and charges. The other functionals' energies are single points on those structures, with hybrids only where the slab has a gap. A lower pose or path may exist, and only a few sorts of first reaction were searched. On a layer those were up to three sorts at what is left of the surface, and one attack on the inhibitor.", "known_errors": "Such calculations failed our test of whether they predict a measured selectivity. A kinetic rule, which we fixed beforehand, turned their energies into a call of growth on one surface, on the other, or with no selectivity. It was right for 22 of 50 published cases (44%), where always saying “no selectivity” is right for 25. Of the 25 selective cases it got 6 and had 3 backwards, and it called 9 of the other 25 selective. Where all the functionals agreed it was right for 19 of 38. On 24 further cases it got 11, as does that same guess. This tests the slabs, the energies and that rule together, and says nothing of any one energy's accuracy. The simpler comparisons of rates that are given here weren't tested themselves, and neither they nor the methods' agreement should be read as a forecast of whether or where a film grows. Each surface is one small, ideal patch, which is taken to stay as it is. A rate is that of the most reactive site that was found, however scarce, so a face with few such sites can seem as reactive as one with many. Steps, grain boundaries, dirt, later reactions, the precursor's decomposition in the gas and the growth of nuclei are left out, so a ratio of first steps' rates isn't a film's selectivity. This method's transition states missed our check against measurements: r²SCAN+rVV10 put 18 of 19, mostly of small molecules on silicon and metals, lower against the gas than experiments do, and was off by 0.38 eV on average (76% of their mean size, or 3.7 decades in a rate at 250 °C), and rev-vdW-DF2 by 0.30 eV (59%). A second check judged r²SCAN+rVV10's mean errors by pass marks that we fixed beforehand. Its measurements are mostly of small molecules, and its desorptions mostly of weakly bound ones, near 200 K. The 55 free-energy barriers to desorption from metals were 22% off, mostly too high, which passes, but is no better than guessing one value for all (rev-vdW-DF2 was 30% off, mostly too low, and misses). Without Au and Ag r²SCAN+rVV10's error is 32%, which would miss. The 31 on bare oxides and graphite were 18% off, which passes (rev-vdW-DF2 was 29% off, and misses). The 20 prefactors of desorption were 1.5 decades off, mostly too high, which only just passes, but is no better than guessing one value for all. The 16 free-energy barriers to a first reaction on metals were 26% off, mostly too low, which misses (rev-vdW-DF2 was 26% off, mostly too low, and misses). The 14 free-energy barriers to a layer's decomposition on metals were 51% off, mostly too high, which misses, and is no better than guessing one value for all (rev-vdW-DF2 was 50% off, and misses). The worst was four times too high, in a perfect layer that left its fragments no free site, and 3 more layers gave no value. The 10 chances that a precursor reacts at a collision were 4.2 decades off, too high in 8, which misses, and is no better than guessing one value for all (rev-vdW-DF2 was 4.0 decades off, too high in 8, and misses). About half of those references are our estimates from the dose that saturates a face, whereas the calculation is for its best site. The 12 chances that H₂ or CH₄ reacts at a collision with a metal were 1.6 decades off, too high in 12, which passes (rev-vdW-DF2 was 1.0 decades off, too high in 10, and passes). The 43 full layers' densities were 27% off, which misses. On metals the outcome was right for 42 of 43 molecules that react on heating, and 18 of 27 that leave whole, which misses. Another 5 of its slowest cases hadn't ended. No rate was checked for a precursor of Mo, Ru or Hf, on a native oxide, or for any precursor on a layer. The SiO₂ slab isn't in its lowest form. The values here count from the slab as it was prepared, unless they say otherwise.", "definitions": "Energies are electronic ones, in eV, with no zero-point term. A binding energy, a top and a reaction energy count from the surface and the molecule apart, and are negative where they lie lower. A reaction's top is its highest saddle, or what stands in for one, and its products may lie higher still. Its barrier is that top above the whole molecule's bound state, as it's given. No barrier was searched between that state and the gas or a path's start, so the desorption barrier is taken as the binding's size. A reaction's values are those of the site where its path was followed, and its product may lie lower at another. A table of the fastest reaction's rates takes each method's own fastest at each temperature. But on a layer each reaction's way in from the gas was followed too, and gives the top where it's the harder step. A star marks what is bound to the surface, and ·H a molecule or ligand that has taken up a hydrogen.", "rates": {"about": "Rates are by transition-state theory, from each named method's energies on r²SCAN+rVV10's structures, with a value for each temperature. The spread is the range of the methods' logarithms. rev-vdW-DF2 and optB88-vdW are close kin, so their agreement shows little. Gases are ideal, with their translation, rigid rotation, symmetry number and spin. Calculated vibrations are r²SCAN+rVV10's harmonic ones, of the whole molecule and of the surface's light atoms that it engages. A small imaginary one counts as real, and any under 50 cm⁻¹ is raised to that. Estimated vibrations come from a rule of ours, which turns a gas's rigid motions into soft vibrations and is fitted to calculated ones, so their prefactors are only typical ones. On 919 calculated states, most of them outside that fit, it misses the free energy's thermal part by 12% on average (about 13-fold in a rate at 280 °C), and by far more with bulky ligands, so it's shifted to match a like calculated state where there is one. For a bulky precursor that is bonded or reacting on an insulator's layer, that shift instead comes from fits of ours to how tightly its structure is held, made on about 4,000 calculated states. With each face left out in turn, they miss those states' thermal part by 5% on average (about threefold in a rate at 250 °C). They're less sure in the most crowded states, and at a top that is no saddle. On a conductor's layer the same fits are used, and are less sure, since they were made on insulators. They're corrected there by half of their mean miss on the clean face, for that precursor or else for others. Every site is taken to cover 0.2 nm², to match the calculated one, to ignore its neighbours and to trap each molecule that strikes it while it's empty. Desorption follows from that by detailed balance. “At once” marks a constant over kT/h, about 10¹³ s⁻¹, where this theory fails and no spread is given. A reaction's rate is how fast an unreacted site is converted for good, if that were its only reaction. A product can fall back until its by-product leaves, or until a further step uses it up, which is assumed to take a second. Only the time that a site spends unreacted is counted, so a rate can exceed that step's. The rate includes the wait for a molecule, so it can't exceed the collisions, and methods that all reach that limit may still differ on the barrier. Tunnelling, other conformers and a weakly bound molecule's free gliding are left out, so the spread isn't the whole error. These are single steps on an ideal face, and not rates of growth.", "celsius": [150, 250, 350], "pressures_Pa": {"precursor": 10, "inhibitor": 100}}, "surfaces": {"oxidised Ru": {"is": "a disordered RuO₂ layer on Ru(0001), with 3.8 OH per nm² (a model of ruthenium's native oxide)", "note": "This is one patch of 1.6 nm², whose sites differ from each other and from other patches', and it has many forms of much the same energy. Its thickness and oxygen content were set, and not calculated. In r²SCAN+rVV10 some of its Ru have weak moments, which weren't checked against a measurement.", "work_function_eV": {"r²SCAN+rVV10": 5.54}}, "SiO₂": {"is": "amorphous SiO₂ with 4.1 OH per nm²", "note": "This is one patch of 1.5 nm² of one glass, whose sites differ from each other and from other patches'. It has strained small rings, and hollows about 5 Å deep.", "its_form_here": "These are the values of another form of the surface, 0.02 eV below the prepared one in r²SCAN+rVV10, to which it relaxed once a molecule was taken off.", "slab's_band_edges_from_the_vacuum_eV": {"r²SCAN+rVV10": {"highest_filled": -7.92, "lowest_empty": -1.73}, "HSE06-D3(BJ)": {"highest_filled": -8.86, "lowest_empty": -1.55}}}}, "precursor_on_the_clean_surfaces": {"oxidised Ru": {"whole_molecule": {"held_by": "3 bonds between its C and the face's Ru and 1 bond between its Ru and the face's O", "shortest_distances_Å": {"its C to the face's Ru": 1.89, "its Ru to the face's O": 1.97}, "its_most_stretched_bond": "Ru–C, by 44%", "bader_charge_of_the_bound_molecule_e": 0.23, "binding_energy_eV": {"r²SCAN+rVV10": -1.14, "rev-vdW-DF2": -0.59, "optB88-vdW": -0.79, "spread": "0.55 eV (48%)"}, "vibrations": "calculated", "desorption": {"log10_prefactor_per_second_at_250_C": 19.6, "log10_rate_constant_per_second": {"r²SCAN+rVV10": [7.1, 9.5, 11.1], "rev-vdW-DF2": ["at once", "at once", "at once"], "optB88-vdW": [11.3, 12.9, "at once"]}}}, "fastest_reaction_by_r²SCAN+rVV10_at_250_C": {"equation": "O–H* + Ru(tmm)(CO)₃ → O–Ru(CO)₃(tmm·H)*", "sort": "addition of the face's O–H to its tmm ligand and its Ru", "lengths_at_its_top_Å": {"O–H, parting": 1.0, "H–C, forming": 1.8, "Ru–O, forming": 2.73}, "bader_charge_of_the_gas's_atoms_at_its_end_e": 0.48, "reaction_energy_eV": {"r²SCAN+rVV10": -1.54, "rev-vdW-DF2": -1.25, "optB88-vdW": -1.56, "spread": "0.31 eV (20%)"}, "vibrations": "calculated", "log10_prefactor_per_second_at_250_C": 14.5}, "other_reactions": [{"equation": "Ru(tmm)(CO)₃ → Ru(tmm)(CO)₂* + CO*, and then CO leaves to the gas", "r²SCAN+rVV10": {"reaction_energy_with_the_by_product_in_the_gas_eV": 0.74}}, {"equation": "Ru(tmm)(CO)₃ → C₇H₅O₃Ru* + H*, by C–H scission", "r²SCAN+rVV10": {"reaction_energy_eV": -0.24}}, {"equation": "Ru(tmm)(CO)₃ → Ru(tmm)(CO)₂* + CO", "r²SCAN+rVV10": {"reaction_energy_with_the_by_product_in_the_gas_eV": 0.33, "the_same_with_the_product_settled_to_a_lower_form_which_the_rates_do_not_use_eV": -0.47}}, {"equation": "Ru(tmm)(CO)₃ → Ru(CO)₃* + tmm*", "r²SCAN+rVV10": {"reaction_energy_eV": -0.67}}]}, "SiO₂": {"cell": "1.45 nm², 101 atoms before the gas, 1×1 k-points and 540 eV", "whole_molecule": {"held_by": "1 hydrogen bond between its O and the face's H", "shortest_distances_Å": {"its O to the face's H": 2.04}, "bader_charge_of_the_bound_molecule_e": 0.04, "binding_energy_eV": {"r²SCAN+rVV10": -0.86, "rev-vdW-DF2": -0.73, "optB88-vdW": -1.06, "HSE06-D3(BJ)": -0.93, "ωB97M-V": -0.89, "spread": "0.33 eV (38%)"}, "vibrations": "calculated", "desorption": {"log10_prefactor_per_second_at_250_C": 17.6, "log10_rate_constant_per_second": {"r²SCAN+rVV10": [8.8, 10.5, 11.6], "rev-vdW-DF2": [10.3, 11.7, 12.7], "optB88-vdW": [6.3, 8.5, 9.9], "HSE06-D3(BJ)": [7.9, 9.8, 11.0], "ωB97M-V": [8.4, 10.2, 11.4], "spread": [4.0, 3.2, 2.8]}}}, "fastest_reaction_by_r²SCAN+rVV10_at_250_C": {"equation": "O–H* + Ru(tmm)(CO)₃ → O–Ru(CO)₃(tmm·H)*", "doubts": ["Some of these results are doubtful; see the notes after them."], "sort": "addition of the face's O–H to its tmm ligand and its Ru", "lengths_at_its_top_Å": {"O–H, parting": 1.51, "H–C, forming": 1.3, "Ru–O, forming": 3.41}, "bader_charge_of_the_gas's_atoms_at_its_end_e": 0.73, "reaction_energy_eV": {"r²SCAN+rVV10": -1.23, "rev-vdW-DF2": -1.05, "optB88-vdW": -1.39, "HSE06-D3(BJ)": -1.19, "ωB97M-V": -1.33, "spread": "0.34 eV (28%)"}, "vibrations": "calculated", "log10_prefactor_per_second_at_250_C": 12.0, "notes_on_the_results": {"doubts": ["By r²SCAN+rVV10 at 250 °C its product mostly falls back, so its rate rests on the assumed further step, and would be higher if that is quicker.", "Its reaction energy is that of a lower form of the product, to which no way was calculated."]}}, "other_reactions": [{"equation": "Ru(tmm)(CO)₃ → Ru(tmm)(CO)₂* + CO", "doubts": ["Some of these results are doubtful; see the notes after them."], "r²SCAN+rVV10": {"reaction_energy_with_the_by_product_in_the_gas_eV": 0.93}, "notes_on_the_results": {"doubts": ["Its saddle is very loose, or another motion's."]}}]}}, "inhibitor_on_the_clean_surfaces": {"oxidised Ru": {"doubts": ["Some of these results are doubtful; see the notes after them."], "whole_molecule": {"held_by": "1 bond between its N and the face's Ru", "shortest_distances_Å": {"its N to the face's Ru": 2.05}, "bader_charge_of_the_bound_molecule_e": 0.25, "binding_energy_eV": {"r²SCAN+rVV10": -1.71, "rev-vdW-DF2": -1.36, "optB88-vdW": -1.5, "spread": "0.35 eV (20%)"}, "vibrations": "calculated", "desorption": {"log10_prefactor_per_second_at_250_C": 17.3, "log10_rate_constant_per_second": {"r²SCAN+rVV10": [-1.5, 2.1, 4.5], "rev-vdW-DF2": [2.6, 5.5, 7.4], "optB88-vdW": [1.0, 4.2, 6.3], "spread": [4.1, 3.4, 2.9]}}}, "fastest_reaction_by_r²SCAN+rVV10_at_250_C": {"equation": "pyridine → C₅H₄N* + H*, by C–H scission (one of its paths)", "sort": "scission of one of its C–H bonds", "lengths_at_its_top_Å": {"C–H, parting": 1.25, "H–O, forming": 1.39, "C–O, forming": 1.43}, "bader_charge_of_the_gas's_atoms_at_its_end_e": 1.32, "reaction_energy_eV": {"r²SCAN+rVV10": -1.74, "rev-vdW-DF2": -1.23, "optB88-vdW": -1.34, "spread": "0.51 eV (29%)"}, "vibrations": "calculated", "log10_prefactor_per_second_at_250_C": 12.4}, "other_reactions": [{"equation": "pyridine → C₅H₄N* + H*, by C–H scission (one of its paths)", "r²SCAN+rVV10": {"reaction_energy_eV": -0.55}, "notes_on_the_results": {"doubts": ["At 250 °C its product mostly falls back."]}}, {"equation": "pyridine → C₅H₅N*, with new covalent bonds", "doubts": ["Some of these results are doubtful; see the notes after them."], "r²SCAN+rVV10": {"reaction_energy_eV": -0.39}, "notes_on_the_results": {"doubts": ["At 250 °C its product mostly falls back.", "A stretch of its way has no located saddle, and a higher one may lie there."]}}], "notes_on_the_results": {"doubts": ["The face has rearranged under the bound molecule, in that 1 of its Ru–O bonds parted. The binding includes that, and no barrier to it was searched for."]}}, "SiO₂": {"cell": "1.45 nm², 101 atoms before the gas, 1×1 k-points and 540 eV", "whole_molecule": {"held_by": "1 hydrogen bond between its N and the face's H", "shortest_distances_Å": {"its N to the face's H": 1.55}, "bader_charge_of_the_bound_molecule_e": 0.1, "binding_energy_eV": {"r²SCAN+rVV10": -1.17, "rev-vdW-DF2": -1.15, "optB88-vdW": -1.32, "HSE06-D3(BJ)": -1.28, "ωB97M-V": -1.12, "spread": "0.20 eV (17%)"}, "vibrations": "calculated", "desorption": {"log10_prefactor_per_second_at_250_C": 16.7, "log10_rate_constant_per_second": {"r²SCAN+rVV10": [3.8, 6.3, 7.9], "rev-vdW-DF2": [4.1, 6.5, 8.1], "optB88-vdW": [2.1, 4.9, 6.8], "HSE06-D3(BJ)": [2.5, 5.3, 7.1], "ωB97M-V": [4.4, 6.7, 8.3], "spread": [2.3, 1.8, 1.5]}}}, "reactions": "None was found, of the sorts that are searched."}}, "inhibitor_layers": {"oxidised Ru": {"form": "a layer of whole pyridine molecules (pyridine → pyridine*)", "doubts": ["Some of these results are doubtful; see the notes after them."], "molecules_in_the_cell": 3, "molecules_per_nm2": 1.9, "height_Å": 4.4, "bonds_to_the_face": {"N–Ru": {"for_each_molecule": 1.0, "mean_Å": 2.07}}, "share_of_the_face_hidden_from_above": 0.42, "widest_opening_from_above_Å": 6.2, "widest_opening_with_one_missing_Å": 7.8, "face's_protons_left_in_the_cell": {"O–H": 6}, "energy_of_adding_the_first_eV": {"r²SCAN+rVV10": -1.68, "rev-vdW-DF2": -1.48, "optB88-vdW": -1.62, "spread": "0.20 eV (12%)"}, "notes_on_the_results": {"doubts": ["The layer that we call full hides 42% of the face, not counting the face's own groups, and has an opening 6.2 Å wide. One more molecule can be added, and only our criterion on its energy stops the layer there."]}}, "SiO₂": {"form": "a layer of whole pyridine molecules (pyridine → pyridine*)", "doubts": ["Some of these results are doubtful; see the notes after them."], "molecules_in_the_cell": 3, "molecules_per_nm2": 2.1, "height_Å": 2.8, "hydrogen_bonds": {"the face's O–H to its N": {"for_each_molecule": 1.0, "mean_Å": 1.63}}, "share_of_the_face_hidden_from_above": 0.55, "widest_opening_from_above_Å": 5.6, "widest_opening_with_one_missing_Å": 5.7, "face's_protons_left_in_the_cell": {"O–H": 6}, "energy_of_adding_the_first_eV": {"r²SCAN+rVV10": -1.17, "rev-vdW-DF2": -1.15, "optB88-vdW": -1.32, "HSE06-D3(BJ)": -1.28, "ωB97M-V": -1.12, "spread": "0.20 eV (17%)"}, "notes_on_the_results": {"doubts": ["By r²SCAN+rVV10 this form wouldn't be taken up in 100 s at 100 Pa and then stay for a second, between 100 and 300 °C, so the layer may not form.", "The layer that we call full hides 55% of the face, not counting the face's own groups, and has an opening 5.6 Å wide. One more molecule can be added, and only our criterion on its energy stops the layer there."]}}}, "precursor_on_a_full_layer": {"oxidised Ru": {"note": "These take the layer as given, though r²SCAN+rVV10 doesn't show it to stay at 150 or 250 or 350 °C.", "not_searched": ["The clean face's reaction Ru(tmm)(CO)₃ → Ru(CO)₃* + tmm* wasn't searched here.", "The clean face's reaction Ru(tmm)(CO)₃ → C₇H₅O₃Ru* + H*, by C–H scission wasn't searched here.", "The clean face's reaction Ru(tmm)(CO)₃ → Ru(tmm)(CO)₂* + CO*, and then CO leaves to the gas wasn't searched here."], "whole_molecule": {"held_by": "no bond or hydrogen bond, going by distances", "shortest_distances_Å": {"its C to the face's H": 2.44}, "height_of_its_Ru_above_the_undisturbed_layer's_highest_heavy_atom_Å": -0.6, "bader_charge_of_the_bound_molecule_e": -0.02, "binding_energy_eV": {"r²SCAN+rVV10": -1.08, "rev-vdW-DF2": -0.91, "optB88-vdW": -1.2, "spread": "0.29 eV (27%)"}, "vibrations": "estimated", "desorption": {"log10_prefactor_per_second_at_250_C": 17.6, "log10_rate_constant_per_second": {"r²SCAN+rVV10": [6.0, 8.2, 9.7], "rev-vdW-DF2": [8.1, 9.9, 11.1], "optB88-vdW": [4.6, 7.1, 8.7], "spread": [3.5, 2.8, 2.4]}}}, "other_reactions": [{"equation": "O–H* + Ru(tmm)(CO)₃ → O–Ru(CO)₃(tmm·H)*", "r²SCAN+rVV10": {"reaction_energy_eV": -0.81}, "notes_on_the_results": {"doubts": ["At 250 °C its product mostly falls back.", "The search met a form of the layer that lies 0.30 eV below the one that it was given, and its energies count from that."]}}], "notes_on_the_results": {"doubts": ["The search met a form of the layer that lies 0.18 eV below the one that it was given, and its energies count from that."]}}, "SiO₂": "It wasn't calculated, since this layer isn't shown to stay at any of these temperatures, by any of the methods."}, "precursor_on_a_layer_with_one_molecule_missing": {"oxidised Ru": {"note": "These take the layer as given, though r²SCAN+rVV10 doesn't show it to stay at 150 or 250 or 350 °C.", "not_searched": ["The clean face's reaction Ru(tmm)(CO)₃ → Ru(CO)₃* + tmm* wasn't searched here.", "The clean face's reaction Ru(tmm)(CO)₃ → C₇H₅O₃Ru* + H*, by C–H scission wasn't searched here.", "The clean face's reaction Ru(tmm)(CO)₃ → Ru(tmm)(CO)₂* + CO*, and then CO leaves to the gas wasn't searched here."], "whole_molecule": {"held_by": "bonding of its C to the face's Ru and bonding of its Ru to the face's O", "shortest_distances_Å": {"its Ru to the face's O": 2.18, "its C to the face's Ru": 2.13}, "height_of_its_Ru_above_the_undisturbed_layer's_highest_heavy_atom_Å": -2.6, "bader_charge_of_the_bound_molecule_e": 0.5, "binding_energy_eV": {"r²SCAN+rVV10": -1.29, "rev-vdW-DF2": -0.85, "optB88-vdW": -1.19, "spread": "0.44 eV (34%)"}, "vibrations": "estimated", "desorption": {"log10_prefactor_per_second_at_250_C": 18.7, "log10_rate_constant_per_second": {"r²SCAN+rVV10": [4.6, 7.3, 9.1], "rev-vdW-DF2": [9.8, 11.5, 12.6], "optB88-vdW": [5.7, 8.2, 9.9], "spread": [5.2, 4.2, 3.5]}}}, "other_reactions": [{"doubts": ["Its top is a structure with a sum of its reacting bonds' lengths held where, in DFT's own scan along that, the force on its spring changed sign.", "Some of these results are doubtful; see the notes after them."], "r²SCAN+rVV10": {"reaction_energy_eV": -1.18}, "notes_on_the_results": {"doubts": ["Its top is a constrained structure, and no saddle.", "At 250 °C its product mostly falls back.", "Other bonds changed too, or an inhibitor was pushed up, and the energies include that."]}}]}, "SiO₂": "It wasn't calculated, since this layer isn't shown to stay at any of these temperatures, by any of the methods."}, "comparison": {"about": "These are calculated steps on ideal slabs, and no forecast of whether or where a film grows, even where the methods agree. A rule that we built on such steps called 22 of 50 published cases of selective deposition rightly (44%), where always saying “no selectivity” gets 25. What follows comes from the same states as the rates above. The precursor's uptake is how often an empty site gains it for at least a second. Where the bound molecule stays that long, every collision is assumed to count, less any that a calculated saddle before that state turns back. Otherwise it's the collisions times the chance of its likeliest reaction that leaves its central atom there. It has a range where a product can fall back or carry that atom off, or where the whole molecule, if it ignored its neighbours, would fill most sites but leaves within a second, as the further step that uses that state up takes a second or no time. Where r²SCAN+rVV10 has a by-product leave within that second, its calculated exit is the further step, and gives no range. By our own criterion the inhibitor stays where a lone molecule takes the layer's form within 100 s at 100 Pa, and then can't return to the gas within a second. A form that loses an H to a metal, or an acidic one to a bare metallic nitride's N or a metal's adsorbed O (whose hop to the metal is assumed), stays instead unless it's over 0.2 eV uphill in free energy, with that H adsorbed or gone as H₂ at 0.1 Pa, and always where we lack the H's energy. The layer is then taken to be complete, unless heat removes one of its molecules, or takes one over the top of a scission on a metal (other than a β hydrogen's), within a second, which may only thin it, and the precursor then has no rate. Nor has it where a form that wouldn't last crosses such a top, or loses one of two fragments other than H, sooner than it returns to the gas. Otherwise, where no form stays the surface is taken to be clean, though a few molecules may still break there, and where only another form does, whose layer wasn't calculated, the precursor has no rate. A layer is full by our own cut-off on what a further molecule gains, and a missing molecule's site is as it was before the inhibitor came. Further bonds, cross-links and reactions of a molecule's leftover ligands are left out, and only a few sorts of loss were searched. A form that has given off a by-product is assumed not to return, though on a hydroxylated oxide it might, by taking a neighbouring OH's proton.", "the_inhibitor's_fate": {"oxidised Ru": {"r²SCAN+rVV10": ["is thinned by heat", "reacts too slowly to stay", "reacts too slowly to stay"], "rev-vdW-DF2": ["reacts too slowly to stay", "reacts too slowly to stay", "doesn't stay"], "optB88-vdW": ["has no known fate (its layer's energies and a lone molecule's disagree)", "reacts too slowly to stay", "reacts too slowly to stay"]}, "SiO₂": {"r²SCAN+rVV10": ["doesn't stay", "doesn't stay", "doesn't stay"], "rev-vdW-DF2": ["doesn't stay", "doesn't stay", "doesn't stay"], "optB88-vdW": ["doesn't stay", "doesn't stay", "doesn't stay"], "HSE06-D3(BJ)": ["doesn't stay", "doesn't stay", "doesn't stay"], "ωB97M-V": ["doesn't stay", "doesn't stay", "doesn't stay"]}}, "log10_of_the_precursor's_uptake_on_oxidised Ru_over_that_on_SiO₂": {"without the inhibitor": {"r²SCAN+rVV10": [2.9, 3.1, "0.5 to 4.8"], "rev-vdW-DF2": [1.5, "0.7 to 2.5", "-1.2 to 4.7"], "optB88-vdW": [1.0, "0.4 to 2.1", "-1.5 to 4.3"], "spread": [1.9, 2.7, 2.0]}}, "at_250_C": {"the inhibitor": "By r²SCAN+rVV10, on oxidised Ru the inhibitor reacts too slowly to stay, and on SiO₂ it doesn't stay.", "without the inhibitor": "By r²SCAN+rVV10, on oxidised Ru the precursor is taken up by reacting (O–H* + Ru(tmm)(CO)₃ → O–Ru(CO)₃(tmm·H)*), at about 10^-1 s⁻¹. On oxidised Ru that reaction may have an easier way than the one that is given, so the rate may be too low. On SiO₂ the precursor is taken up by reacting (O–H* + Ru(tmm)(CO)₃ → O–Ru(CO)₃(tmm·H)*), at about 10^-4 s⁻¹. Its calculated uptake is at least tenfold faster on oxidised Ru by r²SCAN+rVV10, but left undecided between the two by rev-vdW-DF2 and optB88-vdW."}}, "run_times": {"about": "Measured hours of all the calculations that this pair draws on, most of which other records share. A card is a GPU.", "programs": ["dft", "dft", "PET-MAD-S 1.6.0", "PET-OMat-S 1.0.0", "dft-python", "dft-python", "simple-dftd3 1.7"], "r²SCAN+rVV10": {"core_hours": 3466.58, "card_hours": 5.15}, "rev-vdW-DF2": {"core_hours": 310.58}, "optB88-vdW": {"core_hours": 368.39}, "HSE06-D3(BJ)": {"core_hours": 1.37, "card_hours": 0.08}, "ωB97M-V": {"core_hours": 4.9, "card_hours": 0.18}, "searches, and other runs": {"core_hours": 1695.74, "card_hours": 0.24}}}